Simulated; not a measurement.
{"formula": "C4H5O3F3", "space_group": "P-1", "property": "orbital make-up of the electronic states", "method": {"name": "r²SCAN+rVV10, with Löwdin's projections of the states", "program": "our DFT code", "known_error": "In our tests on 61 crystals, our DFT code and VASP agreed within 0.05 eV on a centre and 1 point on a share nine times in ten, but another choice of orbitals often changes a share by 10 to 60% of itself, and typically moves a centre by 0.1 eV, or by 0.3 for an early metal's d and 0.7 for a metal's p."}, "notes": ["Our DFT code projects the states on free atoms' orbitals, made orthogonal by Löwdin's method, and our own script averages over energy, so counts and shares are approximate.", "A shell's centre is the mean energy of the middle 80% of its filled states, over all its element's atoms, and its marks are the means around their 10% and 90% points. Its count includes its share of the bonds, so a formally empty shell has one too.", "Energies are from the valence-band top, and states are counted down to −12 eV. A shell may have gaps between its marks, so its centre is a mean and needn't be a level. Weight in a distant band can pull a mark far out, and the centre too.", "The shares of the highest filled and the lowest empty state are means over any states that are degenerate with them. Those within 0.3 eV can differ, since a flatter band nearby can outweigh that state.", "The rest of the states lies in shells that aren't named, such as most elements' outer s, or in no orbital, as between the atoms.", "The remaining notes are on the crystal's structure and ground state.", "In a crystal of molecules, the gap in r²SCAN+rVV10 was typically 35 to 45% narrower than by G₀W₀ in our tests."], "caution": "Some of these results are doubtful; see the notes after them.", "structure": {"cell": {"a": 5.794, "b": 5.874, "c": 9.326, "alpha": 95.69, "beta": 92.08, "gamma": 116.98}, "sites": [["C", "2i", 0.0562, 0.1794, 0.3593], ["C", "2i", 0.165, 0.7206, 0.8405], ["C", "2i", 0.2112, 0.8824, 0.714], ["C", "2i", 0.374, 0.1666, 0.7684], ["H", "2i", 0.2371, 0.6325, 0.5635], ["H", "2i", 0.278, 0.2291, 0.8497], ["H", "2i", 0.3544, 0.1265, 0.3317], ["H", "2i", 0.4004, 0.2769, 0.6777], ["H", "2i", 0.4375, 0.8014, 0.1845], ["O", "2i", 0.1428, 0.3172, 0.4747], ["O", "2i", 0.1755, 0.0727, 0.2844], ["O", "2i", 0.3482, 0.805, 0.6151], ["F", "2i", 0.0159, 0.4692, 0.7919], ["F", "2i", 0.0476, 0.7865, 0.9456], ["F", "2i", 0.3911, 0.745, 0.8997]], "relaxed_in": "r²SCAN+rVV10", "starting_structure": "a measured one from the Crystallography Open Database"}, "values": {"filled_shells": {"C 2p": {"electrons_per_atom": 2.2, "centre_eV": -5.11, "lower_mark_eV": -9.5, "upper_mark_eV": -1.9}, "H 1s": {"electrons_per_atom": 0.6, "centre_eV": -5.26, "lower_mark_eV": -10.8, "upper_mark_eV": -2.4}, "O 2p": {"electrons_per_atom": 4.7, "centre_eV": -3.45, "lower_mark_eV": -8.2, "upper_mark_eV": -0.5}, "F 2p": {"electrons_per_atom": 5.3, "centre_eV": -5.09, "lower_mark_eV": -9.0, "upper_mark_eV": -3.1}}, "shares_within_0.3_eV_of_the_valence_band_top_percent": {"O 2p": 77, "C 2p": 14, "H 1s": 3, "F 2p": 2, "the rest": 4}, "shares_within_0.3_eV_of_the_conduction_band_bottom_percent": {"C 2p": 55, "O 2p": 33, "H 1s": 2, "F 2p": 2, "the rest": 8}, "shares_of_the_highest_filled_state_percent": {"O 2p": 71, "C 2p": 17, "F 2p": 3, "H 1s": 3, "the rest": 5}, "shares_of_the_lowest_empty_state_percent": {"C 2p": 54, "O 2p": 32, "H 1s": 2, "F 2p": 2, "the rest": 11}}, "ground_state": {"method": "r²SCAN+rVV10", "program": "our DFT code", "energy_above_hull_meV_per_atom": 188, "magnetic_order": "none"}, "notes_on_the_results": {"notes": ["What a shell has below the lowest energy that is counted, as in the 2s bands of N, O and F, is left out, so its count can be short. That limit may run through a band here, so the marks and centres of H 1s may depend on it.", "The remaining notes are on the crystal's structure and ground state.", "Its volume ends 6% smaller than in the measured structure from which it began. The calculation leaves out thermal and zero-point expansion."]}, "run_times": {"this_property": ["Our DFT code, r²SCAN+rVV10 single point with density of states (30 atoms, 75 k-points, 726-point k-mesh for the density of states): 94 s on 16 vCPUs (Intel Xeon)."]}}